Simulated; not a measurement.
{"formula": "TmOsB4", "space_group": "Pbam", "property": "plasma frequency and Fermi velocity", "method": {"name": "r²SCAN", "program": "Our DFT code and BoltzTraP2 26.3.1", "known_error": "In our tests on 28 metals, its plasma frequencies missed the measured ones by 13% in the median and were mostly too high, most of all in the magnets Fe and FeSn, at 1.7 and 2.6 times the measured."}, "notes": ["BoltzTraP2 interpolated the bands from 402 irreducible k-points. The sums over the Fermi surface are at 300 K, without spin–orbit coupling. The plasma frequency is Drude's, unscreened. All electrons are taken to have one mean free path λ, which isn't calculated. Correlations that make electrons heavier are left out.", "The remaining notes are on the crystal's structure and ground state.", "Tm is calculated as trivalent, with its 4f electrons held in the core, so their moment and levels are left out. Its PAW file is pslibrary's, regenerated with an added f projector that was set by agreement with VASP.", "The ground state's values with spin–orbit coupling are our DFT code's without it, plus the changes that VASP finds in r²SCAN, since our DFT code can't add it with our PAW files that hold 4f electrons in the core."], "values": {"plasma_frequency_eV": 2.99, "rms_fermi_velocity_1e5_m_per_s": 5.0, "resistivity_times_mean_free_path_1e-16_ohm_m2": 29.5, "lowest_plasma_frequency_eV": 2.71, "highest_plasma_frequency_eV": 3.12, "resistivity_times_mean_free_path_along_best_axis_1e-16_ohm_m2": 25.9, "resistivity_times_mean_free_path_along_worst_axis_1e-16_ohm_m2": 34.7}, "structure": {"cell": {"a": 5.911, "b": 11.434, "c": 3.539}, "sites": [["Tm", "4g", 0.1286, 0.1501, 0], ["Os", "4g", 0.142, 0.4061, 0], ["B", "4h", 0.0242, 0.692, 0.5], ["B", "4h", 0.1129, 0.5472, 0.5], ["B", "4h", 0.1357, 0.9703, 0.5], ["B", "4h", 0.2091, 0.814, 0.5]], "relaxed_in": "r²SCAN", "starting_structure": "a calculated one from the Materials Project"}, "ground_state": {"method": "r²SCAN", "program": "our DFT code", "energy_above_hull_meV_per_atom": 0, "magnetic_order_without_4f_moments": "none"}, "notes_on_the_results": {"notes": ["The plasma frequency is 3.12 eV along b, 3.10 along a and 2.71 along c, with a root mean square of 2.99. On their own k-mesh, these sums have 0.14 states per eV and atom at the Fermi level.", "The resistivity times λ is 25.9 × 10⁻¹⁶ Ω m² along a, 29.2 along b and 34.7 along c, with a harmonic mean of 29.5."]}, "run_times": {"this_property": ["Our DFT code, r²SCAN single point with band energies, 5 runs (24 atoms, 210 k-points): from 13 s (bands at 66 k-points) to 29 s (bands at 320 k-points) on 16 vCPUs (AMD EPYC), summing to 1.8 min.", "BoltzTraP2, band interpolation and Boltzmann transport, 3 runs (24 atoms, 7 bands): from 4 s (66 irreducible k-points) to 4 s (402 irreducible k-points) on 4 vCPUs (Intel Xeon), summing to 12 s.", "Together these used 30 vCPU-minutes."]}}